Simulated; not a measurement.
{"formula": "LaRh3B", "space_group": "Pm-3m", "property": "optical response and colour of a metal", "method": {"name": "r²SCAN", "program": "dft", "known_error": "In our tests on 21 metals, its reflectance near 633 nm missed the measured one by 4 percentage points in the median, but by 19 to 28 in copper, TiN and AuAl₂, and in an earlier test by 38 in VN."}, "notes": ["The spectrum is that of independent particles, without local fields or spin–orbit coupling. The free electrons' damping isn't calculated, but taken as 0.1 eV. The transitions between bands are smeared by 0.1 eV, and their lifetimes, which would smooth peaks and dips, are left out.", "A reflectance is a flat surface's at normal incidence, and the colour is that of its mirror reflection in daylight. They and ε are means over polarisations. The film is free-standing and has that mean ε, and the sunlight is AM1.5G. The sphere is far smaller than the wavelength, and a value for a range is a mean over photon energy.", "These are the figures of the magnetic order that is given, and can change much with that order. The plasma energy and colour can be far off if the moments are false. r²SCAN misplaces the f levels of La, so the transitions from or to them are unreliable.", "The lowest plasmon is taken as the first energy at which ε₁ rises through zero with an ε₂ under 2, or under 5 if that zero is sharp. The strongest peak of energy loss can lie far higher. Over 8 eV ε₁ often grazes zero, so the plasmon can be many eV wide, and another zero could have counted. Its energy hasn't been tested against measurement."], "caution": "The crystal's structure or ground state is in some doubt; see the notes after the results.", "structure": {"cell": {"a": 4.258}, "sites": [["La", "1a", 0, 0, 0], ["Rh", "3c", 0, 0.5, 0.5], ["B", "1b", 0.5, 0.5, 0.5]], "relaxed_in": "r²SCAN", "starting_structure": "a measured one from the Crystallography Open Database"}, "values": {"unscreened_plasma_energy_of_free_electrons_eV": 3.91, "lowest_plasmon_eV": 13.12, "interband_onset_eV": null, "reflectance_percent": {"450 nm": 52, "550 nm": 53, "633 nm": 55, "650 nm": 55}, "permittivity_at_633_nm": {"ε1": 12, "ε2": 29}, "interband_ε2": {"0.5 eV": 16, "0.75 eV": 14, "1 eV": 9.9, "1.25 eV": 13, "1.5 eV": 16, "2 eV": 28, "3 eV": 14, "5 eV": 13}, "colour_CIELAB": {"L*": 79, "a*": -1, "b*": 2, "C*": 2}, "sunlight_absorbed_by_an_opaque_piece_percent": 49, "daylight_through_a_10_nm_film_percent": 17, "absorption_of_a_small_sphere_in_water_um2_per_um3": {"400 to 700 nm": 12, "700 to 1350 nm": 3.8}, "mean_interband_ε2_from_800_to_2500_nm": 13}, "ground_state": {"method": "r²SCAN", "program": "dft", "energy_above_hull_meV_per_atom": 0, "magnetic_order": "ferromagnetic", "kind_of_order_is_decided_in_this_method": false}, "notes_on_the_results": {"notes": ["The mean ε₁ first rises through zero at 0.84 eV, but with an ε₂ of 15 that is too damped to count as a plasmon. The lowest zero that is sharp, or has little loss, is the plasmon at 13.12 eV.", "Up to 8 eV, the mean ε₂ of the transitions between bands has local peaks of 29 at 2.0 eV and 14 at 4.8 eV. It is already over 1 at 0.3 eV, the lowest energy that is looked at, so no onset is given. A clear window, in which it stays under 1 just above the plasmon, is looked for only where the plasmon lies under 5 eV.", "The absorption of a small sphere of it in water has no strong, clear peak between 0.5 and 5 eV, but rises to 41 μm² per μm³ by 5 eV. The sphere's plasmon needs ε₁ near −3.5 and a small ε₂.", "The remaining notes are on the crystal's structure and ground state.", "The magnetic order is undecided, since the lowest states are too close to rank with confidence. DFT often gives a metal weak moments that the real one lacks, so this one's may not be real."]}, "run_times": {"this_property": ["r²SCAN single point with independent-particle optics (5 atoms, 1,024 k-points, 52 empty bands, spin-polarised): 6.4 min on 4 vCPUs (AMD EPYC)."]}}